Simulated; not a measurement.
{"formula": "Na2TlUCl6", "space_group": "R3", "property": "orbital make-up of the electronic states", "method": {"name": "r²SCAN+U (U = 1 eV on uranium), with Löwdin's projections of the states", "program": "dft", "known_error": "We haven't tested it with a U on an f shell, and without a U another choice of orbitals often changes a share by 10 to 60% of itself, and typically moves a centre by 0.1 eV, or by 0.3 for an early metal's d and 0.7 for a metal's p."}, "notes": ["The DFT code projects the states on free atoms' orbitals, made orthogonal by Löwdin's method, and our own script averages over energy, so counts and shares are approximate.", "A shell's centre is the mean energy of the middle 80% of its filled states, over all its element's atoms, and its marks are the means around their 10% and 90% points. Its count includes its share of the bonds, so a formally empty shell has one too.", "Energies are from the valence-band top, and states are counted down to −12 eV, or −17 for Tl 6s, Tl 6p, U 6d and Cl 3p. A shell may have gaps between its marks, so its centre is a mean and needn't be a level. Weight in a distant band can pull a mark far out, and the centre too.", "The U lowers the filled states of the shell that it acts on and raises the empty ones, so these figures depend on its size.", "In reality the 5f states of U are much changed by spin–orbit coupling and by correlation, which are left out, so their figures are only a rough guide.", "The shares of the highest filled and the lowest empty state are means over any states that are degenerate with them. Those within 0.3 eV can differ, since a flatter band nearby can outweigh that state.", "The rest of the states lies in shells that aren't named, such as most elements' outer s, or in no orbital, as between the atoms. Most metals' empty p shells aren't projected on, so their neighbours' counts and shares take in part of that weight.", "The d shell of U is wide enough to take in part of the neighbours' states, so its weight in the filled states can be too high.", "These states are calculated without spin–orbit coupling, which would split Tl 6p.", "The remaining notes are on the crystal's structure and ground state.", "The ground state's moments on uranium are the spins alone, without the orbital moments that spin–orbit coupling brings. The real moments on uranium, and their order, may be quite different, or they may vanish.", "In our tests on UO₂, CeO₂ and CeF₃, the gap in r²SCAN+U was about 1 to 3 eV too narrow (against the measured gaps in Chen and Kaltsoyannis, J. Phys. Chem. C 126, 11426, 2022; Lukens et al., Chemical Science, 2023; and Itoh et al., Journal of Luminescence, 2009).", "With spin–orbit coupling a gap in r²SCAN+U is usually too narrow, so it needn't be nearer the real one than the gap without.", "r²SCAN+U can choose the wrong magnetic order, or give one to a crystal that really has none."], "caution": "The crystal's structure or ground state is in some doubt; see the notes after the results.", "values": {"filled_shells": {"Tl 6s": {"electrons_per_atom": 2.0, "centre_eV": -5.07, "lower_mark_eV": -6.3, "upper_mark_eV": -2.5}, "Tl 6p": {"electrons_per_atom": 0.7, "centre_eV": null, "lower_mark_eV": null, "upper_mark_eV": -3.6}, "U 6d": {"electrons_per_atom": 1.6, "centre_eV": null, "lower_mark_eV": null, "upper_mark_eV": -3.9}, "U 5f": {"electrons_per_atom": 3.2, "centre_eV": -0.06, "lower_mark_eV": -2.0, "upper_mark_eV": 0.0}, "Cl 3p": {"electrons_per_atom": 5.5, "centre_eV": -3.97, "lower_mark_eV": -4.9, "upper_mark_eV": -3.2}}, "shares_within_0.3_eV_of_the_valence_band_top_percent": {"U 5f": 96, "Cl 3p": 3, "the rest": 1}, "shares_within_0.3_eV_of_the_conduction_band_bottom_percent": {"U 5f": 66, "Tl 6p": 13, "U 6d": 11, "Cl 3p": 4, "the rest": 5}, "shares_of_the_highest_filled_state_percent": {"U 5f": 95, "Cl 3p": 4}, "shares_of_the_lowest_empty_state_percent": {"Tl 6p": 51, "U 5f": 34, "Cl 3p": 1, "U 6d": 1, "the rest": 12}, "other_spins_edge_below_the_valence_band_top_eV": 2.4, "other_spins_edge_above_the_conduction_band_bottom_eV": 0.07, "top_and_bottom_have_opposite_spins": false}, "structure": {"cell": {"a": 7.254, "c": 19.446}, "sites": [["Na", "3a", 0, 0, 0], ["Na", "3a", 0, 0, 0.4871], ["Tl", "3a", 0, 0, 0.2061], ["U", "3a", 0, 0, 0.686], ["Cl", "9b", 0.0118, 0.3468, 0.7521], ["Cl", "9b", 0.0203, 0.602, 0.2574]], "relaxed_in": "r²SCAN+U (U = 1 eV on uranium)", "starting_structure": "a calculated one from the Alexandria database"}, "ground_state": {"method": "r²SCAN+U", "program": "dft", "energy_above_hull_meV_per_atom": 43, "magnetic_order": "ferromagnetic", "kind_of_order_is_decided_in_this_method": false}, "notes_on_the_results": {"notes": ["Part of Tl 6p lies far down, among the s bands, which pull its lower mark down to −16.0 eV, and can pull its centre too, which comes out at −6.17 eV, so neither is given as a value.", "Part of U 6d lies far down, among the s bands, which pull its lower mark down to −16.2 eV, and can pull its centre too, which comes out at −6.51 eV, so neither is given as a value.", "The remaining notes are on the crystal's structure and ground state.", "The magnetic order is undecided, since the lowest states are too close to rank with confidence. The spins lie 7.3 Å or more apart and hardly couple, so they would be paramagnetic at all but the lowest temperatures.", "The electrons with a U may settle in several states, and this is the lowest that a search found in this cell."]}, "run_times": {"this_property": ["r²SCAN+U single point with density of states (10 atoms, 5×5×5 k-mesh, 10×10×10 k-mesh for the density of states, spin-polarised): 76 s on 16 vCPUs (Intel Xeon)."]}}